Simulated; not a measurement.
{"formula": "ZnMn4O8", "space_group": "R-3m", "property": "surface energy and work function", "of": {"face": "(1 0 -1 1)", "terminations": ["O, with O at 0.11 Å and ZnMn2 at 1.10 Å beneath it as cut", "2 O, with 2 Mn at 1.18 Å beneath it as cut"]}, "method": {"name": "r²SCAN on a slab", "program": "dft", "known_error": "In our r²SCAN tests on four faces of Fe and Ni, work functions were 0.25 to 1.0 eV too low, and Fe's mean surface energy matched measurement; other magnets' are untested."}, "notes": ["The slab was started in the crystal's magnetic order, and no other was tried at the face.", "The surface stress is rough: in our test on one face of a metal, it went from 0.8 to 1.9 N/m with the mesh and the thickness.", "The moments are sizes, for each element's outermost atoms, however deep those lie. Each is within a sphere whose radius is about 0.4 of its atom's shortest bond, so a change in that bond at the face changes the value by that alone.", "The cut parts a slightly buckled plane of atoms, and a face that ends in the whole plane can have very different values.", "The cut breaks 13.2 Mn–O (1.91 to 2.08 Å) and 6.6 Zn–O (2.11 Å) bonds per nm², for the two new faces together.", "The slab's two sides differ, so its energy and stress are their means, and any pair of numbers is in the order of the terminations.", "The slab's atoms weren't shaken in DFT, so any distortion that orders the orbitals at the face may have been missed. In our tests with a U on six faces whose ions have a choice of orbitals, shaking lowered two surface energies, by 12 and 23%.", "The slab is bare and stoichiometric. A learned potential (PET-OMat) chose its cut and starting positions, from which r²SCAN relaxed it, with its middle held. A reconstruction may have been missed, and no other thickness was tried.", "The remaining notes are on the crystal's structure and ground state.", "Without a U, r²SCAN can turn an insulating oxide or halide with moments into a metal.", "r²SCAN can give a metal moments that are too large, or that the real one lacks, and can choose the wrong order."], "caution": "Some of these results are doubtful; see the notes after them.", "structure": {"cell": {"a": 5.795, "c": 14.842}, "sites": [["Zn", "3a", 0, 0, 0], ["Mn", "3b", 0, 0, 0.5], ["Mn", "9d", 0.5, 0, 0.5], ["O", "6c", 0, 0, 0.2315], ["O", "18h", 0.153, 0.847, 0.0979]], "relaxed_in": "r²SCAN", "starting_structure": "a calculated one from the Alexandria database", "slab": {"atoms": 39, "thickness_A": 14.3, "surface_cell": {"a": 5.79, "b": 5.97, "gamma": 119.0}}}, "values": {"mean_surface_energy_J_per_m2": 0.99, "work_function_eV": null, "mean_tensile_surface_stress_averaged_over_directions_N_per_m": 2.1, "outer_atoms_move_out_from_slab_middle_A": [{"O": 0.08}, {"O": -0.16}], "moment_within_spheres_of_topmost_atoms_μB": [{"Mn": 3.09}, {"Mn": {"least": 2.22, "greatest": 3.12}}], "their_moment_within_spheres_in_the_crystal_μB": [{"Mn": 2.45}, {"Mn": {"least": 2.45, "greatest": 3.89}}]}, "ground_state": {"method": "r²SCAN", "program": "dft", "energy_above_hull_meV_per_atom": 101, "magnetic_order": "ferrimagnetic", "kind_of_order_is_decided_in_this_method": false}, "notes_on_the_results": {"notes": ["The crystal has next to no gap, but the slab has one of 0.21 eV, and its Fermi level is taken at the middle of that. So its levels are unreliable, and aren't given as values.", "In r²SCAN+U (U = 1.7 eV on Mn) the crystal has a gap of 0.29 eV. Here it's relaxed and cut without the U, which our slabs keep only for closed shells, or for magnets with a clear gap. The slab's d or f electrons may still have settled in other orbitals than the crystal's, which isn't checked directly.", "The remaining notes are on the crystal's structure and ground state.", "Learned potentials relaxed some other structures of this formula and put them higher, and DFT didn't calculate them, so one may still be lower.", "The magnetic order is undecided, since the lowest states are too close to rank with confidence."]}, "run_times": {"this_property": ["The learned potential PET-OMat, first guess at the structure, which DFT may not use (13 atoms): 11 s on 4 vCPUs (AMD EPYC).", "The learned potential PET-OMat, screening and relaxations of candidate slabs, 3 runs (at most 96 atoms): from 2.5 min (1 face) to 4.9 min (13 faces) on 16 vCPUs (AMD EPYC), summing to 11 min.", "r²SCAN relaxation in a fixed cell, 4 runs (spin-polarised, cell with vacuum): from 1.7 min (39 atoms, 49 k-points, 5 steps) to 6.4 min (39 atoms, 49 k-points, 12 steps) on 16 vCPUs (Intel Xeon), summing to 16 min.", "r²SCAN single point, 8 runs (spin-polarised): from 52 s (13 atoms, 1,400 k-points) to 10 min (78 atoms, 60 k-points, cell with vacuum) on 16 vCPUs, summing to 21 min.", "r²SCAN single point with band energies (39 atoms, 100 k-points, bands at 24 k-points, spin-polarised, cell with vacuum): 88 s on 16 vCPUs (AMD EPYC).", "Together these used 13 vCPU-hours.", "These runs were for 4 cuts of its faces together."]}}